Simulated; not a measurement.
{"formula": "PbO", "space_group": "P4/nmm", "property": "the electronic and static permittivities, Born charges and optical vibrations at Γ", "method": {"name": "the dielectric response, starting from the crystal as relaxed in revPBE+D3", "program": "our DFT code", "run_in": "revPBE+D3", "as_run": ["Our DFT code calculated the response to a field and the vibrations at Γ by perturbation theory in revPBE+D3, for the relaxed crystal."], "by_quantity": ["birefringence: revPBE+D3, of the electrons alone, at long wavelengths; in size", "refractive index: revPBE+D3, of the electrons alone, at long wavelengths"], "in_general": "Perturbation theory gives the electronic permittivity and, except in most magnets, the Born charges. Where it can't take the ground state's functional, another stands in. Harmonic vibrations give the ions' part. Against measurements, r²SCAN's electronic permittivity was typically 5% off (HSE06's 2%), at worst 31% high or 66% low, and the top frequency 3%. Across 120 crystals, r²SCAN's static permittivity was typically 4% off below 20, and 21% above. Our DFT code gives the electrons' response and force constants. A repeat uses VASP. Our own scripts take slopes where runs give only forces or Berry phases, impose symmetry and sum rules, find the modes, and apply Gonze and Lee's formulas."}, "notes": ["Our DFT code calculated the response to a field and the vibrations at Γ by perturbation theory in revPBE+D3, for the relaxed crystal."], "structure": {"origin_choice": 2, "cell": {"a": 4.049, "c": 4.864}, "sites": [["Pb", "2c", 0.25, 0.25, 0.2439], ["O", "2a", 0.75, 0.25, 0]], "relaxed_in": "revPBE+D3", "starting_structure": "a measured one from the Crystallography Open Database"}, "values": {"electronic_permittivity": 6.76, "static_permittivity": 18.3, "refractive_index": 2.6, "birefringence": 0.169, "lowest_optical_vibration_at_Γ_in_cm⁻¹": 81, "highest_vibration_at_Γ_without_the_longitudinal_shift_in_cm⁻¹": 393, "highest_vibration_at_Γ_with_the_longitudinal_shift_in_cm⁻¹": 455}, "notes_on_the_results": {"notes": ["Electronic permittivity ε∞, with the ions held: 7.05 in the plane of a and b and 6.18 along c, with a mean of 6.76. Well below the gap and above the vibrations, the mean gives a refractive index of 2.600, and the birefringence is 0.169, with the lower index for a field along c.", "Born charges in e, as means over directions: Pb +2.92 (principal values +2.28, +3.24 and +3.24), O −2.92 (principal values −3.24, −3.24 and −2.28).", "Static permittivity, with the ions free and the cell held: 22.7 in the plane of a and b and 9.33 along c, with a mean of 18.3. Of the 11.5 that the ions add to the mean, 10.5 comes from the vibration at 236 cm⁻¹ (kinetic energy 93% O) and 1.05 from that at 370 cm⁻¹ (93% O). The polar vibrations' mean frequency, weighted by what each adds and taken over inverse squares, is 242 cm⁻¹.", "Optical vibrations at Γ, without the longitudinal shift, in cm⁻¹: 81 (×2), 143, 236* (×2), 329, 370*, 393 (×2). Those marked * are infrared-active. The lowest one's kinetic energy is 100% Pb, and the highest one's 100% O. With the field that a long polar wave brings, the highest frequency in any direction is 455 cm⁻¹, and that vibration's kinetic energy is 93% O."]}, "run_times": {"this_calculation": ["Our DFT code, revPBE+D3 DFPT Γ-point phonons, permittivity and Born charges with their ground state (4 atoms, 192 k-points, 384-point k-mesh for the field's response in a reduced basis, 1,440-point k-mesh for the sum of the electric susceptibility): 25 s on 4 vCPUs (AMD EPYC)."]}}